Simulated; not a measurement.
{"formula": "LaInGa2", "space_group": "P4/mmm", "property": "optical response and colour of a metal", "method": {"name": "r²SCAN", "program": "dft", "known_error": "In our tests on 21 metals, its reflectance near 633 nm missed the measured one by 4 percentage points in the median, but by 19 to 28 in copper, TiN and AuAl₂, and in an earlier test by 38 in VN."}, "notes": ["The spectrum is that of independent particles, without local fields or spin–orbit coupling. The free electrons' damping isn't calculated, but taken as 0.1 eV. The transitions between bands are smeared by 0.1 eV, and their lifetimes, which would smooth peaks and dips, are left out.", "A reflectance is a flat surface's at normal incidence, and the colour is that of its mirror reflection in daylight. They and ε are means over polarisations. The film is free-standing and has that mean ε, and the sunlight is AM1.5G. The sphere is far smaller than the wavelength, and a value for a range is a mean over photon energy.", "r²SCAN misplaces the f levels of La, so the transitions from or to them are unreliable.", "The lowest plasmon is taken as the first energy at which ε₁ rises through zero with an ε₂ under 2, or under 5 if that zero is sharp. The strongest peak of energy loss can lie far higher. Over 8 eV ε₁ often grazes zero, so the plasmon can be many eV wide, and another zero could have counted. Its energy hasn't been tested against measurement."], "values": {"unscreened_plasma_energy_of_free_electrons_eV": 5.86, "least_unscreened_plasma_energy_over_polarisations_eV": 5.54, "polarisation_of_plasmon_and_onset": "along c", "lowest_plasmon_eV": 12.81, "interband_onset_eV": null, "reflectance_percent": {"450 nm": 73, "550 nm": 74, "633 nm": 74, "650 nm": 74}, "permittivity_at_633_nm": {"ε1": -21, "ε2": 26}, "interband_ε2": {"0.5 eV": 61, "0.75 eV": 31, "1 eV": 49, "1.25 eV": 40, "1.5 eV": 38, "2 eV": 23, "3 eV": 6.9, "5 eV": 8.0}, "plasmonic_quality_−ε1/ε2_at_633_nm": 0.8, "colour_CIELAB": {"L*": 89, "a*": 0, "b*": 1, "C*": 1}, "sunlight_absorbed_by_an_opaque_piece_percent": 27, "daylight_through_a_10_nm_film_percent": 19, "width_of_hyperbolic_range_eV": 0.0, "absorption_of_a_small_sphere_in_water_um2_per_um3": {"400 to 700 nm": 13, "700 to 1350 nm": 3.2}, "mean_interband_ε2_from_800_to_2500_nm": 40}, "structure": {"cell": {"a": 4.646, "c": 4.394}, "sites": [["La", "1a", 0, 0, 0], ["In", "1c", 0.5, 0.5, 0], ["Ga", "2e", 0, 0.5, 0.5]], "relaxed_in": "r²SCAN", "starting_structure": "a calculated one from the Alexandria database"}, "ground_state": {"method": "r²SCAN", "program": "dft", "energy_above_hull_meV_per_atom": 158, "magnetic_order": "none"}, "notes_on_the_results": {"notes": ["The free electrons' plasma energy is 5.86 eV (5.5 across c and 6.4 along c). The plasmon is given for light polarised along c, where the crystal conducts best. With the transitions between bands, the lowest plasmon lies at 12.81 eV, where that polarisation's ε₁ rises through zero and ε₂, with the free electrons' part, is 0.20.", "Up to 8 eV, the mean ε₂ of the transitions between bands has local peaks of 50 at 1.0 eV and 8.3 at 4.8 eV. For light polarised along c, the ε₂ of the transitions between bands is already over 1 at 0.3 eV, the lowest energy that is looked at, so no onset is given. A clear window, in which it stays under 1 just above the plasmon, is looked for only where the plasmon lies under 5 eV.", "The absorption of a small sphere of it in water has no strong, clear peak between 0.5 and 5 eV, but rises to 65 μm² per μm³ by 5 eV. The sphere's plasmon needs ε₁ near −3.5 and a small ε₂."]}, "run_times": {"this_property": ["r²SCAN single point with independent-particle optics (4 atoms, 600 k-points, 150-point k-mesh for the optics, 66 bands, k·p interpolation between the k-points): 51 s on 4 vCPUs (Intel Xeon)."]}}